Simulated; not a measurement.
{"formula": "Co7NiSi16", "space_group": "Fm-3m", "property": "electron–phonon coupling and superconductivity", "method": {"name": "Harmonic phonons and their coupling to the electrons by linear response in r²SCAN, without spin–orbit coupling, and then the isotropic Eliashberg equations, with an assumed μ* of 0.13, the conventional value (arXiv:cond-mat/9604124), which we take at the phonons' root mean square energy", "program": "dft", "known_error": "In our tests on 39 superconductors it gave 0.3 to 5.5 times the measured transition temperature, and typically 1.3 times, on 20 its λ was typically 1.5 times the value inferred from experiment, and a few metals that hardly superconduct, or don't, got transitions of up to 12 K."}, "notes": ["The mesh of phonons stands for a supercell 15 Å wide. The electrons' smearing of 0.4 eV, with which the phonons were calculated, can hide a weak charge-density wave.", "The anisotropic transition temperature is from equations that let the gap vary over the Fermi surface, and follow the density of states away from the Fermi level.", "A transition temperature of zero means that none was found down to 0.1 K."], "structure": {"cell": {"a": 10.639}, "sites": [["Co", "4a", 0, 0, 0], ["Co", "24d", 0, 0.25, 0.25], ["Ni", "4b", 0.5, 0.5, 0.5], ["Si", "32f", 0.1248, 0.1248, 0.1248], ["Si", "32f", 0.3737, 0.3737, 0.3737]], "relaxed_in": "r²SCAN", "starting_structure": "an ordered model of a disordered alloy, made by putting other elements into a structure from the Materials Project or the Crystallography Open Database and relaxing it with the learned potential PET-OMat"}, "values": {"electron_phonon_coupling_lambda": 0.33, "lambda_by_the_element_that_moves": {"Co": 0.11, "Ni": 0.02, "Si": 0.2}, "three_lowest_branches_share_of_lambda_percent": 13, "most_strongly_coupled_share_of_the_zone_that_gives_half_of_lambda_percent": 47, "superconducting_temperature_K": 0.0, "superconducting_temperature_at_other_mu_star_K": {"0.10": 0.32, "0.16": 0}, "superconducting_temperature_anisotropic_K": 0.1, "sommerfeld_coefficient_with_phonon_enhancement_mJ_per_K2_per_mol_of_formula_units": 21, "states_of_both_spins_at_fermi_level_per_eV_per_atom": 0.28, "plasma_energy_eV": 5.9, "root_mean_square_fermi_speed_1e6_m_per_s": 0.78, "coupling_weighted_logarithmic_mean_phonon_energy_meV": 28, "coupling_weighted_root_mean_square_phonon_energy_meV": 34, "lambda_times_mean_square_phonon_energy_meV2": 390, "phonon_energy_below_which_half_of_lambda_lies_meV": 35, "highest_phonon_energy_meV": 50}, "ground_state": {"method": "r²SCAN", "program": "dft", "energy_above_hull_meV_per_atom": 0, "magnetic_order": "none"}, "notes_on_the_results": {"notes": ["With an eighth of the points on the mesh for the Fermi surface, λ comes out 6% lower. That is usually mostly the coarser mesh's own error, and no error bar. The density of states on the mesh for the Fermi surface is 3% below the converged one, so λ is probably about as much too low. The phonons' own mesh wasn't refined."]}, "run_times": {"this_property": ["r²SCAN single point, 2 runs (24 atoms): 7 s (3×3×3 k-mesh) and 17 s (7×7×7 k-mesh) on 4 vCPUs (AMD EPYC).", "r²SCAN relaxation (24 atoms, 5×5×5 k-mesh, 2 steps): 8 s on 16 vCPUs (AMD EPYC).", "r²SCAN DFPT electron–phonon coupling with its ground state, Boltzmann resistivity and Eliashberg equations (24 atoms, 4×4×4 k-mesh, 2×2×2 q-mesh, 12×12×12 fine k- and q-mesh): 15 h on 60 vCPUs (Intel Xeon).", "Together these used 878 vCPU-hours."]}}